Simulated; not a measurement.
{"material": "Hf(0001) on MgO(110) (rock salt structure)", "family": "metal films on oxides and halides", "design": {"metal": "Hf(0001)", "substrate": "MgO(110)"}, "interface": "Hf(0001) on MgO(110) (rock salt structure)", "metal_structure": "hcp", "model": "A clean film on a clean face, at 0 K. It is strained to a common cell with at least six of its atoms to a layer, and never to a smaller one or a multiple of that, even where the two lattices match, so it usually meets the face at many different sites. The work of adhesion is the work to part them, or twice the metal's surface energy if that is less. The contact angle follows from it by the Young–Dupré equation.", "method": "r²SCAN+rVV10 with PAW at 450 eV, in the DFT code. The learned potential PET-MAD searched for the face's reconstruction and the film's placing, and DFT relaxed the lowest that it found, with the ceramic's lower half held and the film's outer layers rigid. There is no dipole correction. Each material's crystal and surface energy, and an insulator's band edges, were calculated once beforehand, and aren't among this design's timed runs.", "check_against_measurements": {"summary": "The work of adhesion was compared with published wetting, mostly read at second hand (Harding 1970, Ogino 1973, Li 1992, Gladkikh 2015, and others). Nearly all is of liquid drops, whose works were divided by 0.78, the median ratio of the liquids' measured tensions to the calculated surface energies. On 46 pairs, changes were 0.73 J/m² off, against 0.84 for predicting none, but changes of substrate alone were no better than predicting none, and Fe, Co and Ni on silica came out about 1 J/m² too low. So the least change is supported only for a change of metal. A single contact angle, fitted to all pairs, does better, at 0.60. Pairs that reacted in the laboratory were left out, though some are allowed here, such as Ti on MgO. The angle was not scored, and the height and the barrier are unchecked. Three pairs that were found later, on Y₂O₃ and BaTiO₃, were missed by 0.4 to 0.6 J/m², and leave those figures nearly as they are. Only 16 of the listed crystals were compared, so the rest are unchecked, as are films of Sb, Bi and compounds.", "properties": {"work of adhesion": {"bar": "missed, with an error in a change of 0.73 J/m² where at most 0.45 was allowed, and 73% of signs right where 80% were needed", "least_change_taken_as_resolved": "0.8 J/m²"}}, "failed": {"a work of adhesion's change between two substrates": "an error in a change of 0.68 J/m², against a bar of 0.45 and 0.60 for predicting no change"}}, "work_of_adhesion_J_per_m2": 2.46, "work_to_part_J_per_m2": 2.46, "work_to_part_before_sides_relax_J_per_m2": 3.28, "work_to_part_by_PET_MAD_J_per_m2": 2.06, "given_back_as_sides_relax_J_per_m2": {"film": 0.67, "ceramic": 0.16}, "contact_angle_degrees": 82, "metal_surface_energy_J_per_m2": 2.17, "ceramic_surface_energy_mean_of_both_faces_J_per_m2": 2.67, "first_layer_above_highest_ceramic_atom_angstrom": 2.28, "first_layer_to_nearest_ceramic_atom": {"Hf–O": {"least_angstrom": 2.09, "mean_angstrom": 2.69, "film_atoms": 11, "film_atoms_near_the_least": 6, "near_means_within_angstrom": 0.35}, "Hf–Mg": {"least_angstrom": 2.81, "mean_angstrom": 2.95, "film_atoms": 11, "film_atoms_near_the_least": 10, "near_means_within_angstrom": 0.35}}, "in_the_top_angstrom_of_a_cell_of_the_bare_face": "1 O and 1 Mg", "area_angstrom2": 99.6, "film_principal_strains": [0.0479, -0.0173], "angle_as_laid_between_film_shortest_in_plane_bond_and_face_shortest_repeat_degrees": 13.3, "k_mesh": [3, 2, 1], "electron_barrier_with_HSE06_edges_eV": 2.19, "ceramic_HSE06_gap_on_its_mesh_eV": 6.61, "barrier_range_over_the_middle_atoms_eV": 0.4, "barrier_definition": "The bulk's HSE06 conduction edge, lined up on the electrostatic potential at the slab's middle atoms, less the slab's r²SCAN+rVV10 Fermi level. The range is the span of those atoms' line-ups. That span is between single sites of a thin, relaxed slab, and isn't the mean's error. In 173 test designs the innermost atoms alone moved the mean by at most about 0.25 eV.", "bulk_HSE06_and_r2SCAN_edges_seconds_on_16_CPUs": 3, "structure_relaxed_by_PET_MAD": {"cell_angstrom": [[0.0, 8.39, 0.0], [-11.866, 0.0, 0.0], [0.0, 0.0, 28.424]], "elements": ["O", "O", "O", "O", "O", "O", "O", "O", "Mg", "Mg", "Mg", "Mg", "Mg", "Mg", "Mg", "Mg", "O", "O", "O", "O", "O", "O", "O", "O", "Mg", "Mg", "Mg", "Mg", "Mg", "Mg", "Mg", "Mg", "O", "O", "O", "O", "O", "O", "O", "O", "Mg", "Mg", "Mg", "Mg", "Mg", "Mg", "Mg", "Mg", "O", "O", "O", "O", "O", "O", "O", "O", "Mg", "Mg", "Mg", "Mg", "Mg", "Mg", "Mg", "Mg", "O", "O", "O", "O", "O", "O", "O", "O", "Mg", "Mg", "Mg", "Mg", "Mg", "Mg", "Mg", "Mg", "O", "O", "O", "O", "O", "O", "O", "O", "Mg", "Mg", "Mg", "Mg", "Mg", "Mg", "Mg", "Mg", "Hf", "Hf", "Hf", "Hf", "Hf", "Hf", "Hf", "Hf", "Hf", "Hf", "Hf", "Hf", "Hf", "Hf", "Hf", "Hf", "Hf", "Hf", "Hf", "Hf", "Hf", "Hf", "Hf", "Hf", "Hf", "Hf", "Hf", "Hf", "Hf", "Hf", "Hf", "Hf", "Hf", "Hf", "Hf", "Hf", "Hf", "Hf", "Hf", "Hf", "Hf", "Hf", "Hf", "Hf"], "positions_angstrom": [[-8.902, 2.1, 5.5], [-8.902, 6.295, 5.5], [-5.936, 2.1, 5.5], [-5.936, 6.295, 5.5], [-2.969, 2.1, 5.5], [-2.969, 6.295, 5.5], [-0.003, 2.1, 5.5], [-0.003, 6.295, 5.5], [-8.902, 8.39, 5.569], [-8.902, 4.195, 5.569], [-5.935, 8.39, 5.569], [-5.935, 4.195, 5.569], [-2.969, 8.39, 5.569], [-2.969, 4.195, 5.569], [-0.002, 8.39, 5.569], [-0.002, 4.195, 5.569], [-7.418, 0.0, 6.916], [-7.418, 4.196, 6.916], [-4.452, 0.0, 6.916], [-4.452, 4.196, 6.916], [-1.485, 0.0, 6.916], [-1.485, 4.196, 6.916], [-10.384, 0.0, 6.916], [-10.384, 4.196, 6.916], [-7.417, 2.097, 6.87], [-7.417, 6.293, 6.87], [-4.451, 2.097, 6.87], [-4.451, 6.293, 6.87], [-1.484, 2.097, 6.87], [-1.484, 6.293, 6.87], [-10.384, 2.097, 6.87], [-10.384, 6.293, 6.87], [-8.899, 2.098, 8.44], [-8.899, 6.293, 8.44], [-5.933, 2.098, 8.44], [-5.933, 6.293, 8.44], [-2.966, 2.098, 8.44], [-2.966, 6.293, 8.44], [0.0, 2.098, 8.44], [0.0, 6.293, 8.44], [-8.899, 0.0, 8.44], [-8.899, 4.195, 8.44], [-5.933, 0.0, 8.44], [-5.933, 4.195, 8.44], [-2.966, 0.0, 8.44], [-2.966, 4.195, 8.44], [0.0, 0.0, 8.44], [0.0, 4.195, 8.44], [-7.406, 0.002, 9.945], [-7.418, 4.21, 9.941], [-4.445, -0.014, 9.938], [-4.458, 4.196, 9.944], [-1.484, -0.012, 9.907], [-1.494, 4.191, 9.906], [-10.371, 0.003, 9.897], [-10.381, 4.208, 9.907], [-7.417, 2.102, 9.871], [-7.42, 6.304, 9.912], [-4.448, 2.095, 9.87], [-4.445, 6.282, 9.911], [-1.482, 2.094, 9.869], [-1.48, 6.279, 9.874], [-10.382, 2.103, 9.874], [-10.385, 6.301, 9.867], [-8.924, 2.132, 11.388], [-8.875, 6.332, 11.442], [-5.931, 2.102, 11.387], [-5.935, 6.297, 11.526], [-2.934, 2.069, 11.381], [-2.987, 6.25, 11.454], [0.007, 2.098, 11.376], [-0.007, 6.287, 11.357], [-8.894, 8.42, 11.449], [-8.952, 4.245, 11.426], [-5.904, 8.386, 11.46], [-5.964, 4.21, 11.453], [-2.914, 8.341, 11.421], [-2.969, 4.166, 11.46], [0.034, 8.381, 11.374], [-0.031, 4.196, 11.387], [-7.342, 0.164, 12.925], [-7.545, 4.181, 12.892], [-4.326, 0.026, 12.868], [-4.542, 4.05, 12.912], [-1.357, -0.071, 12.814], [-1.47, 4.154, 12.861], [-10.391, 0.012, 12.81], [-10.502, 4.281, 12.818], [-7.451, 2.178, 12.736], [-7.439, 6.37, 12.973], [-4.404, 2.036, 12.734], [-4.436, 6.226, 12.965], [-1.443, 2.084, 12.787], [-1.465, 6.194, 12.825], [-10.404, 2.078, 12.816], [-10.411, 6.388, 12.785], [-7.088, 8.97, 15.023], [-5.92, 6.35, 15.823], [-4.855, 12.06, 15.003], [-10.047, 10.03, 15.678], [-9.415, 6.924, 15.606], [-8.049, 12.446, 14.967], [-13.833, 10.981, 15.58], [-12.519, 8.244, 14.816], [-11.2, 12.795, 14.819], [-15.672, 8.549, 14.934], [-14.502, 5.754, 15.675], [-8.347, 10.435, 17.94], [-7.555, 7.476, 17.919], [-6.375, 12.677, 17.851], [-11.843, 11.246, 17.834], [-10.735, 8.188, 17.927], [-9.552, 4.899, 17.743], [-15.088, 12.062, 17.884], [-13.905, 8.789, 17.706], [-12.581, 5.85, 17.831], [-5.21, 9.624, 17.705], [-16.021, 6.69, 18.066], [-7.097, 9.253, 20.41], [-6.018, 6.202, 20.41], [-4.94, 11.542, 20.41], [-10.333, 10.016, 20.41], [-9.254, 6.965, 20.41], [-8.176, 12.304, 20.41], [-13.569, 10.779, 20.41], [-12.49, 7.728, 20.41], [-11.412, 13.067, 20.41], [-15.727, 8.49, 20.41], [-14.648, 5.439, 20.41], [-8.535, 10.524, 22.924], [-7.456, 7.473, 22.924], [-6.378, 12.813, 22.924], [-11.771, 11.287, 22.924], [-10.693, 8.236, 22.924], [-9.614, 5.185, 22.924], [-15.008, 12.05, 22.924], [-13.929, 8.999, 22.924], [-12.85, 5.948, 22.924], [-5.299, 9.762, 22.924], [-16.086, 6.711, 22.924]]}, "structure_relaxed_by_DFT": {"cell_angstrom": [[0.0, 8.39, 0.0], [-11.866, 0.0, 0.0], [0.0, 0.0, 28.424]], "elements": ["O", "O", "O", "O", "O", "O", "O", "O", "Mg", "Mg", "Mg", "Mg", "Mg", "Mg", "Mg", "Mg", "O", "O", "O", "O", "O", "O", "O", "O", "Mg", "Mg", "Mg", "Mg", "Mg", "Mg", "Mg", "Mg", "O", "O", "O", "O", "O", "O", "O", "O", "Mg", "Mg", "Mg", "Mg", "Mg", "Mg", "Mg", "Mg", "O", "O", "O", "O", "O", "O", "O", "O", "Mg", "Mg", "Mg", "Mg", "Mg", "Mg", "Mg", "Mg", "O", "O", "O", "O", "O", "O", "O", "O", "Mg", "Mg", "Mg", "Mg", "Mg", "Mg", "Mg", "Mg", "O", "O", "O", "O", "O", "O", "O", "O", "Mg", "Mg", "Mg", "Mg", "Mg", "Mg", "Mg", "Mg", "Hf", "Hf", "Hf", "Hf", "Hf", "Hf", "Hf", "Hf", "Hf", "Hf", "Hf", "Hf", "Hf", "Hf", "Hf", "Hf", "Hf", "Hf", "Hf", "Hf", "Hf", "Hf", "Hf", "Hf", "Hf", "Hf", "Hf", "Hf", "Hf", "Hf", "Hf", "Hf", "Hf", "Hf", "Hf", "Hf", "Hf", "Hf", "Hf", "Hf", "Hf", "Hf", "Hf", "Hf"], "positions_angstrom": [[-8.902, 2.1, 5.5], [-8.902, 6.295, 5.5], [-5.936, 2.1, 5.5], [-5.936, 6.295, 5.5], [-2.969, 2.1, 5.5], [-2.969, 6.295, 5.5], [-0.003, 2.1, 5.5], [-0.003, 6.295, 5.5], [-8.902, 8.39, 5.569], [-8.902, 4.195, 5.569], [-5.935, 8.39, 5.569], [-5.935, 4.195, 5.569], [-2.969, 8.39, 5.569], [-2.969, 4.195, 5.569], [-0.002, 8.39, 5.569], [-0.002, 4.195, 5.569], [-7.418, 0.0, 6.916], [-7.418, 4.196, 6.916], [-4.452, 0.0, 6.916], [-4.452, 4.196, 6.916], [-1.485, 0.0, 6.916], [-1.485, 4.196, 6.916], [-10.384, 0.0, 6.916], [-10.384, 4.196, 6.916], [-7.417, 2.097, 6.87], [-7.417, 6.293, 6.87], [-4.451, 2.097, 6.87], [-4.451, 6.293, 6.87], [-1.484, 2.097, 6.87], [-1.484, 6.293, 6.87], [-10.384, 2.097, 6.87], [-10.384, 6.293, 6.87], [-8.899, 2.098, 8.44], [-8.899, 6.293, 8.44], [-5.933, 2.098, 8.44], [-5.933, 6.293, 8.44], [-2.966, 2.098, 8.44], [-2.966, 6.293, 8.44], [0.0, 2.098, 8.44], [0.0, 6.293, 8.44], [-8.899, 0.0, 8.44], [-8.899, 4.195, 8.44], [-5.933, 0.0, 8.44], [-5.933, 4.195, 8.44], [-2.966, 0.0, 8.44], [-2.966, 4.195, 8.44], [0.0, 0.0, 8.44], [0.0, 4.195, 8.44], [-7.409, 0.001, 9.933], [-7.419, 4.211, 9.927], [-4.449, -0.019, 9.922], [-4.459, 4.194, 9.931], [-1.484, -0.014, 9.897], [-1.494, 4.191, 9.889], [-10.372, 0.002, 9.889], [-10.382, 4.208, 9.902], [-7.42, 2.103, 9.869], [-7.421, 6.303, 9.912], [-4.447, 2.091, 9.868], [-4.447, 6.281, 9.91], [-1.482, 2.094, 9.867], [-1.481, 6.279, 9.88], [-10.384, 2.103, 9.872], [-10.386, 6.302, 9.877], [-8.918, 2.136, 11.361], [-8.883, 6.332, 11.434], [-5.933, 2.097, 11.363], [-5.936, 6.291, 11.493], [-2.952, 2.059, 11.349], [-2.984, 6.247, 11.433], [0.001, 2.098, 11.344], [-0.005, 6.29, 11.354], [-8.9, 8.425, 11.454], [-8.956, 4.245, 11.427], [-5.91, 8.375, 11.441], [-5.961, 4.208, 11.44], [-2.91, 8.335, 11.412], [-2.967, 4.158, 11.447], [0.031, 8.388, 11.379], [-0.036, 4.195, 11.39], [-7.351, 0.136, 12.911], [-7.52, 4.181, 12.883], [-4.341, 0.006, 12.853], [-4.519, 4.063, 12.906], [-1.375, -0.056, 12.818], [-1.483, 4.123, 12.826], [-10.4, 0.06, 12.819], [-10.496, 4.254, 12.837], [-7.444, 2.17, 12.704], [-7.435, 6.342, 12.945], [-4.417, 2.031, 12.706], [-4.435, 6.232, 12.934], [-1.46, 2.078, 12.754], [-1.473, 6.157, 12.821], [-10.41, 2.11, 12.773], [-10.407, 6.416, 12.792], [-7.105, 8.938, 14.972], [-5.925, 6.369, 15.743], [-4.782, 12.083, 14.962], [-10.12, 9.964, 15.568], [-9.326, 6.905, 15.595], [-7.995, 12.419, 14.945], [-13.714, 10.995, 15.529], [-12.531, 8.164, 14.793], [-11.124, 12.846, 14.839], [-15.685, 8.548, 14.875], [-14.527, 5.77, 15.663], [-8.37, 10.426, 17.801], [-7.531, 7.468, 17.87], [-6.376, 12.667, 17.758], [-11.813, 11.235, 17.762], [-10.79, 8.187, 17.804], [-9.529, 4.887, 17.697], [-15.098, 12.018, 17.804], [-13.913, 8.762, 17.636], [-12.58, 5.822, 17.73], [-5.237, 9.64, 17.636], [-16.082, 6.703, 17.962], [-7.1, 9.286, 20.297], [-6.021, 6.235, 20.297], [-4.943, 11.575, 20.297], [-10.336, 10.049, 20.297], [-9.257, 6.998, 20.297], [-8.179, 12.337, 20.297], [-13.572, 10.812, 20.297], [-12.494, 7.761, 20.297], [-11.415, 13.1, 20.297], [-15.73, 8.524, 20.297], [-14.651, 5.472, 20.297], [-8.538, 10.558, 22.811], [-7.46, 7.506, 22.811], [-6.381, 12.846, 22.811], [-11.774, 11.32, 22.811], [-10.696, 8.269, 22.811], [-9.617, 5.218, 22.811], [-15.011, 12.083, 22.811], [-13.932, 9.032, 22.811], [-12.853, 5.981, 22.811], [-5.302, 9.795, 22.811], [-16.089, 6.744, 22.811]]}, "run_times": ["search of a film's placings with PET-MAD (140 atoms): 108 s on 16 vCPUs (AMD EPYC).", "r²SCAN+rVV10 relaxation of a slab, 5 runs (44 to 140 atoms): 56 to 1,036 s each on 16 vCPUs (AMD EPYC).", "r²SCAN+rVV10 levels of a slab (140 atoms): 142 s on 16 vCPUs (AMD EPYC)."]}